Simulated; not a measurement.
{"formula": "Zr6NiSb2", "space_group": "P-62m", "property": "Mössbauer parameters", "of": {"nucleus": "121Sb"}, "method": {"name": "r²SCAN", "program": "dft", "known_error": "In our tests its isomer shifts missed 16 measured ones by 0.5 mm/s on average, and its quadrupole couplings missed 83 measured ones of various elements, three of them Sb's, by 10% in the median."}, "notes": ["The parameters are for atoms at rest. Velocities are for the γ ray of 37.13 keV. The coupling is eQVzz, for the ground level's tabulated quadrupole moment Q of −543 mb (Stone, IAEA, INDC(NDS)-0833, 2021).", "The isomer shift is against InSb, from the density at the nucleus by a straight line that is fitted to the measured shifts of 16 sites. In our tests that line put InSb itself at +0.47 mm/s, and not at zero. How well it ranks similar crystals hasn't been tested.", "Spin–orbit coupling is left out, which can move the gradients at and beside Sb. In our tests it moved some heavy elements' by next to nothing, and Bi's in Bi₂Se₃ by over half."], "structure": {"cell": {"a": 7.768, "c": 3.679}, "sites": [["Zr", "3f", 0.4032, 0, 0], ["Zr", "3g", 0.7603, 0, 0.5], ["Ni", "1a", 0, 0, 0], ["Sb", "2d", "1/3", "2/3", 0.5]], "relaxed_in": "r²SCAN", "starting_structure": "a calculated one from the Materials Project"}, "values": {"sites": {"Sb": {"isomer_shift_mm_per_s": 2.12, "quadrupole_coupling_mm_per_s": -0.75, "Vzz_1e21_V_per_m2": 1.7, "asymmetry": 0, "Vzz_axis": "along c"}}}, "ground_state": {"method": "r²SCAN", "program": "dft", "energy_above_hull_meV_per_atom": 0, "magnetic_order": "none"}, "notes_on_the_results": {"notes": ["By Löwdin's projections, Sb's valence shell holds 1.48 s and 3.76 p electrons, of which the p orbital along the axis of Vzz holds 1.23 electrons, and the two across it 1.27 each on average. These counts move charge from anions to cations, so they compare only between sites with like neighbours, and to about 0.03 electron. In our tests an imbalance of under 0.2 electron followed the gradient poorly. In a few test crystals an s electron was worth about −19 mm/s of shift, and a p electron +1."]}, "run_times": {"this_property": ["r²SCAN single point with electric field gradients (9 atoms, 2,662 k-points): 27 s on 16 vCPUs (AMD EPYC).", "r²SCAN single point with electric field gradients (9 atoms, 1,088 k-points): 53 s on 4 vCPUs (AMD EPYC).", "r²SCAN single point (9 atoms, 686 k-points): 52 s on 4 vCPUs (AMD EPYC).", "Together these used 14 vCPU-minutes."]}}